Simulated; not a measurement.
{"formula": "YCoNiGa2", "space_group": "I-4m2", "property": "magnetic moments under pressure", "method": {"name": "r²SCAN, from cells of slightly less and more volume with the shape and atoms relaxed, at 0 K", "program": "dft", "known_error": "In our tests of r²SCAN on three strongly magnetic metals, the net moment's fall with pressure was within 12% of the measured one in two of them, but three times too small in YFe₂, and in 29 crystals whose d ln m/d ln V was 1 or more, another meta-GGA found no magnetic order in half, and typically differed by a factor of two in the rest."}, "notes": ["The remaining notes are on the crystal's structure and ground state.", "r²SCAN puts the magnetic metals Cr, Fe and Co too low in energy beside many of their compounds, so one that has been made can seem unstable, most of all where that element is among its competing phases.", "r²SCAN can give a metal moments that are too large, or that the real one lacks, and can choose the wrong order."], "structure": {"cell": {"a": 4.081, "c": 9.736}, "sites": [["Y", "2a", 0, 0, 0], ["Co", "2c", 0, 0.5, 0.25], ["Ni", "2d", 0, 0.5, 0.75], ["Ga", "4e", 0, 0, 0.3689]], "relaxed_in": "r²SCAN", "starting_structure": "a calculated one from the Alexandria database"}, "values": {"log_moment_slope_with_log_volume": 1.71, "hydrostatic_bulk_modulus_GPa": 109}, "ground_state": {"method": "r²SCAN", "program": "dft", "energy_above_hull_meV_per_atom": 80, "magnetic_order": "antiferromagnetic"}, "notes_on_the_results": {"notes": ["With 2% less and more volume (steps of 0.02 in ln V), and the shape and atoms relaxed, in the same magnetic order, the pressure changes by +2.28 and −2.08 GPa, which is a bulk modulus of 109 GPa. Each 1% of volume changes a by 0.38% and c by 0.24%.", "The integral of the spin density's size, which is 0.35 μB per atom, changes by −3.54% when squeezed and by +3.29% when stretched, so d ln m/d ln V is 1.71."]}, "run_times": {"this_property": ["r²SCAN relaxation in a fixed cell, 6 runs (10 atoms, 576 k-points, spin-polarised): from 19 s (1 step) to 1.8 min (3 steps) on 16 vCPUs, summing to 5.9 min."]}}